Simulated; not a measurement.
{"formula": "Fe5Al2Si", "space_group": "I4/mmm", "property": "surface energy and work function", "of": {"face": "(0 0 1)", "terminations": ["2 Fe, with FeSi at 1.23 Å beneath it as cut", "2 Al, with 2 Fe at 1.46 Å beneath it as cut"]}, "method": {"name": "r²SCAN on a slab", "program": "dft", "known_error": "In our r²SCAN tests on four faces of Fe and Ni, work functions were 0.25 to 1.0 eV too low, and Fe's mean surface energy matched measurement; other magnets' are untested."}, "notes": ["The slab was started in the crystal's magnetic order, and no other was tried at the face.", "The surface stress is rough: in our test on one face of a metal, it went from 0.8 to 1.9 N/m with the mesh and the thickness.", "The moments are sizes, for each element's outermost atoms, however deep those lie. Each is within a sphere whose radius is about 0.4 of its atom's shortest bond, so a change in that bond at the face changes the value by that alone.", "The cut breaks 51.0 Fe–Al (2.54 to 2.66 Å), 11.3 Fe–Fe (2.91 Å) and 5.7 Al–Si (2.72 Å) bonds per nm², for the two new faces together.", "The slab's two sides differ, so its energy and stress are their means, and any pair of numbers is in the order of the terminations.", "The slab is bare and stoichiometric. A learned potential (PET-OMat) chose its cut and starting positions, from which r²SCAN relaxed it, with its middle held. A reconstruction may have been missed, and no other thickness was tried.", "The remaining notes are on the crystal's structure and ground state.", "r²SCAN puts the magnetic metals Cr, Fe and Co too low in energy beside many of their compounds, so one that has been made can seem unstable, most of all where that element is among its competing phases.", "r²SCAN can give a metal moments that are too large, or that the real one lacks, and can choose the wrong order."], "caution": "The crystal's structure or ground state is in some doubt; see the notes after the results.", "values": {"mean_surface_energy_J_per_m2": 2.18, "work_function_eV": [3.94, 3.83], "mean_tensile_surface_stress_averaged_over_directions_N_per_m": 2.8, "outer_atoms_move_out_from_slab_middle_A": [{"Fe": 0.08}, {"Al": -0.04}], "moment_within_spheres_of_topmost_atoms_μB": [{"Fe": 3.07}, {"Fe": 2.2}], "their_moment_within_spheres_in_the_crystal_μB": [{"Fe": 2.12}, {"Fe": 2.12}]}, "structure": {"cell": {"a": 4.201, "c": 10.755}, "sites": [["Fe", "2a", 0, 0, 0], ["Fe", "8g", 0, 0.5, 0.1146], ["Al", "4e", 0, 0, 0.2475], ["Si", "2b", 0, 0, 0.5]], "relaxed_in": "r²SCAN", "starting_structure": "a calculated one from the Alexandria database", "slab": {"atoms": 16, "thickness_A": 10.8, "surface_cell": {"a": 4.2, "b": 4.2, "gamma": 90.0}}}, "ground_state": {"method": "r²SCAN", "program": "dft", "energy_above_hull_meV_per_atom": 85, "magnetic_order": "antiferromagnetic", "kind_of_order_is_decided_in_this_method": false}, "notes_on_the_results": {"notes": ["The remaining notes are on the crystal's structure and ground state.", "Another structure of this formula, one from Alexandria in space group I4/mmm too, with much the same sites but 3% larger in volume, lies 27 meV per atom below the crystal.", "The magnetic order is undecided, since the lowest states are too close to rank with confidence.", "Against the structure on which the magnetic orders were first compared, the lowest one's relaxation shifts atoms by up to 0.05 Å."]}, "run_times": {"this_property": ["The learned potential PET-OMat, first guess at the structure, which DFT may not use (16 atoms): 9 s on 4 vCPUs (AMD EPYC).", "The learned potential PET-OMat, screening and relaxations of candidate slabs, 4 runs: from 54 s (at most 96 atoms, 1 face) to 2.7 min (at most 96 atoms, 10 faces) on 16 vCPUs (AMD EPYC), summing to 7.3 min.", "r²SCAN relaxation in a fixed cell, 5 runs (spin-polarised, cell with vacuum): from 21 s (16 atoms, 81 k-points, 4 steps) to 15 min (96 atoms, 20 k-points, 12 steps) on 16 vCPUs (AMD EPYC), summing to 33 min.", "r²SCAN single point, 9 runs (spin-polarised): from 21 s (16 atoms, 1,183 k-points) to 9.4 min (96 atoms, 35 k-points, cell with vacuum) on 16 vCPUs (AMD EPYC), summing to 21 min.", "Together these used 17 vCPU-hours.", "These runs were for 5 cuts of its faces together."]}}